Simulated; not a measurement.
{"formula": "K3AlF6", "space_group": "I4/m", "property": "relaxed structure and ground state", "method": {"name": "r²SCAN", "program": "ABINIT 10.8.3", "in_general": "The crystal is relaxed with density functional theory in ABINIT, a plane-wave PAW code, using r²SCAN, a meta-GGA functional, with spin. DFT starts from a learned potential's guess (PET-MAD or PET-OMat) where that lies near the starting structure, and from the starting structure too where the guess goes far. A few collinear magnetic orders are tried wherever a moment survives, and the relaxation keeps the starting symmetry unless such an order lowers it. All this is at 0 K, for perfectly ordered crystals, without zero-point energy, spin–orbit coupling, a Hubbard U or long-range dispersion forces. ABINIT's PAW files are the JTH set, which was made with PBE.", "caveats": ["With this program's PAW files, the formation energies of some oxides, nitrides and fluorides lay 0.04 to 0.07 eV per atom from another program's in tests.", "This is β-K₃AlF₆, which is stable only when hot. The form at room temperature is a far larger superstructure, with other rotations of the AlF₆ octahedra."]}, "values": {"volume_Å3_per_atom": 15.15, "density_g_per_cm3": 2.83, "formation_energy_eV_per_atom": -3.428, "band_gap_eV": 7.58, "least_direct_gap_eV": 7.58, "magnetic_order": "none"}, "structure": {"cell": {"a": 13.286, "c": 8.584}, "sites": [["K", "2a", 0, 0, 0], ["K", "4d", 0, 0.5, 0.25], ["K", "8h", 0.237, 0.4119, 0], ["K", "16i", 0.1057, 0.2154, 0.2264], ["Al", "2b", 0, 0, 0.5], ["Al", "8h", 0.0927, 0.6958, 0], ["F", "4e", 0, 0, 0.2907], ["F", "8h", 0.038, 0.3477, 0], ["F", "8h", 0.0466, 0.8229, 0], ["F", "8h", 0.1365, 0.569, 0], ["F", "8h", 0.2216, 0.7444, 0], ["F", "8h", 0.3763, 0.5617, 0], ["F", "16i", 0.0941, 0.6977, 0.2124]], "relaxed_in": "r²SCAN", "starting_structure": "a calculated one from the Materials Project", "before_relaxation": {"space_group": "I4/m", "cell": {"a": 13.239, "c": 8.56}, "sites": [["K", "2a", 0, 0, 0], ["K", "4d", 0, 0.5, 0.25], ["K", "8h", 0.2368, 0.412, 0], ["K", "16i", 0.1064, 0.2148, 0.226], ["Al", "2b", 0, 0, 0.5], ["Al", "8h", 0.0927, 0.6957, 0], ["F", "4e", 0, 0, 0.2902], ["F", "8h", 0.0385, 0.3467, 0], ["F", "8h", 0.0479, 0.8236, 0], ["F", "8h", 0.1353, 0.5682, 0], ["F", "8h", 0.2222, 0.7432, 0], ["F", "8h", 0.3762, 0.5618, 0], ["F", "16i", 0.0942, 0.6976, 0.2126]]}}, "notes_on_the_results": {"notes": ["Relaxed K₃AlF₆: space group I4/m, 50 atoms in the primitive cell, 15.15 Å³ per atom, 2.83 g/cm³", "Neighbours: K1 has 6 F (4 at 2.43 and 2 at 2.49 Å) [KF₆ octahedron]. K2 has 12 F (4 at 2.93, 4 at 2.95 and 4 at 2.99 Å) [KF₁₂ cuboctahedron]. K3 has 7 F at 2.48 to 2.78 Å [distorted KF₇ pentagonal bipyramid]. K4 has 11 F at 2.71 to 3.23 Å. Al1 and Al2 have 6 F at 1.78 to 1.84 Å [AlF₆ octahedron]. F1 and F4 have 1 Al at 1.78 to 1.80 Å and 5 K (1 at 2.48 to 2.49 and 4 at 2.95 to 3.23 Å). F2 and F5 have 1 Al at 1.83 Å and 5 K at 2.54 to 3.10 Å. F3 and F7 have 1 Al at 1.80 to 1.82 Å and 5 K (1 at 2.43 to 2.52 and 4 at 2.85 to 3.12 Å). F6 has 1 Al at 1.84 Å and 4 K (3 at 2.71 and 1 at 2.72 Å). The shortest K–Al distance is 3.48 Å and K–K 3.54 Å.", "Formation energy: −3.428 eV per atom, from bcc K (space group Im-3m), fcc Al (space group Fm-3m) and F₂ molecules.", "Magnetism: no moments survive from a start with parallel spins.", "Band gap (r²SCAN): 7.58 eV, direct, at Γ."]}, "run_times": {"this_calculation": ["The learned potential PET-MAD, first guess at the structure, which DFT may not use (50 atoms): 13 s on 4 vCPUs (Intel Xeon).", "ABINIT, r²SCAN single point, 2 runs (50 atoms): 17 min (32 k-points) and 27 min (3×3×3 k-mesh, spin-polarised, light settings) on 16 vCPUs (AMD EPYC).", "The learned potential PET-OMat, finite-difference Hessian to precondition DFT's relaxation (50 atoms): 13 s on 4 vCPUs (Intel Xeon).", "ABINIT, r²SCAN relaxation (50 atoms, 3×3×3 k-mesh, 3 steps): 42 min on 16 vCPUs (AMD EPYC).", "ABINIT, r²SCAN single point with band energies (50 atoms, 3×3×3 k-mesh, bands at 42 k-points): 28 min on 16 vCPUs (AMD EPYC).", "Together these used 30 vCPU-hours."]}}